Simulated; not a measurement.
{"formula": "Na3Mg(CO3)(PO4)", "space_group": "P2_1/m", "property": "Seebeck coefficient against doping and temperature", "of": {"carriers": "holes"}, "method": {"name": "Boltzmann equation at a constant relaxation time, on r²SCAN's bands with spin–orbit coupling", "program": "The DFT code and BoltzTraP2 26.3.1", "known_error": "In our only tests with gaps over 1 eV in r²SCAN, on three oxides and TiCoSb, whose gaps reach 2.2 eV, it fell short of all 14 measured coefficients, typically by a third. Our checks add no k-points between the lines that a note describes, so a value can occasionally be off by several times what they show, above all where many bands cross near an edge, as in a supercell."}, "notes": ["Each mass is that of one parabolic band with as many holes and the same conductivity or Seebeck coefficient.", "The values without an axis are for grains of all orientations side by side. In so low a symmetry the axes are the conductivity's principal ones, which are found anew at each doping and temperature.", "While one sign of carrier conducts, the coefficient depends on how the relaxation time changes with energy, and not on its length. The second set of values has scattering in proportion to the density of states, which in doped crystals missed measurements by more, nearly always falling short, and sometimes had the wrong sign.", "Doping only moves the Fermi level in the static crystal's bands, which is crude at 10²¹ per cm³. Phonon drag and polarons are left out, and whether the crystal can be so doped or so heated isn't calculated.", "The remaining notes are on the crystal's structure and ground state.", "The gap in r²SCAN is typically 20 to 30% too narrow, by our tests."], "caution": "Some of these results are doubtful; see the notes after them.", "values": {"net_doping_per_cm3": [1e+18, 1e+19, 1e+20, 1e+21], "seebeck_coefficient_microvolt_per_K": {"300 K": [778, 580, 382, 187], "600 K": [834, 636, 437, 239], "900 K": [868, 670, 471, 273]}, "seebeck_coefficient_with_scattering_by_density_of_states_microvolt_per_K": {"300 K": [742, 543, 346, 155], "600 K": [829, 631, 433, 239], "900 K": [879, 680, 482, 286]}, "seebeck_coefficient_by_axis_microvolt_per_K": {"best conducting": {"300 K": [773, 575, 377, 180], "600 K": [822, 624, 425, 226], "900 K": [847, 649, 450, 250]}, "second": {"300 K": [778, 579, 382, 190], "600 K": [850, 652, 454, 257], "900 K": [898, 700, 502, 305]}, "third": {"300 K": [801, 603, 405, 209], "600 K": [834, 636, 437, 236], "900 K": [849, 650, 452, 251]}}, "conductivity_over_relaxation_time_1e18_per_ohm_m_s": {"300 K": [0.0025, 0.025, 0.25, 2.2], "600 K": [0.0015, 0.015, 0.15, 1.4], "900 K": [0.0012, 0.012, 0.12, 1.1]}, "conductivity_over_relaxation_time_by_axis_1e18_per_ohm_m_s": {"best conducting": {"300 K": [0.0041, 0.041, 0.4, 3.6], "600 K": [0.0023, 0.023, 0.23, 2.1], "900 K": [0.0017, 0.017, 0.16, 1.6]}, "second": {"300 K": [0.0026, 0.026, 0.26, 2.3], "600 K": [0.0017, 0.017, 0.17, 1.6], "900 K": [0.0014, 0.014, 0.14, 1.4]}, "third": {"300 K": [0.00088, 0.0088, 0.088, 0.83], "600 K": [0.0006, 0.006, 0.06, 0.57], "900 K": [0.00044, 0.0044, 0.044, 0.42]}}, "fermi_level_below_the_valence_band_top_eV": {"300 K": [-0.18, -0.12, -0.06, 0.0], "600 K": [-0.42, -0.3, -0.18, -0.06], "900 K": [-0.67, -0.49, -0.31, -0.12]}, "conductivity_mass_in_electron_masses": {"300 K": [11, 11, 11, 13], "600 K": [18, 18, 18, 20], "900 K": [24, 24, 24, 25]}, "seebeck_mass_in_electron_masses": {"300 K": [9.1, 9.1, 9.0, 8.6], "600 K": [7.0, 7.0, 7.0, 6.7], "900 K": [6.1, 6.1, 6.0, 5.9]}, "highest_power_factor_over_relaxation_time_1e10_W_per_m_K2_s": {"300 K": 7.8, "600 K": 8.2, "900 K": 8.4}, "doping_at_that_power_factor_per_cm3": {"300 K": 1e+21, "600 K": 1e+21, "900 K": 1e+21}, "seebeck_coefficient_at_that_power_factor_microvolt_per_K": {"300 K": 187, "600 K": 239, "900 K": 273}, "gap_of_these_bands_eV": 5.35}, "structure": {"cell": {"a": 5.126, "b": 6.606, "c": 8.805, "beta": 90.31}, "sites": [["Na", "2e", 0.2367, 0.25, 0.0815], ["Na", "4f", 0.2517, 0.505, 0.7349], ["Mg", "2e", 0.7834, 0.25, 0.6467], ["C", "2e", 0.7313, 0.25, 0.936], ["P", "2e", 0.2939, 0.25, 0.415], ["O", "2e", 0.1503, 0.25, 0.5674], ["O", "2e", 0.5268, 0.25, 0.8499], ["O", "2e", 0.5914, 0.25, 0.4467], ["O", "2e", 0.7104, 0.25, 0.0812], ["O", "2e", 0.9576, 0.25, 0.8728], ["O", "4f", 0.2231, 0.0623, 0.3189]], "relaxed_in": "r²SCAN", "starting_structure": "a calculated one from the Materials Project"}, "ground_state": {"method": "r²SCAN", "program": "dft", "energy_above_hull_meV_per_atom": 0, "magnetic_order": "none"}, "notes_on_the_results": {"notes": ["The holes are so heavy that they may hop rather than move in bands, which the calculation assumes.", "The bands have a gap of 5.35 eV, against a gap of 5.35 eV without spin–orbit coupling.", "Within 0.3 eV of their top, the valence bands have maxima at a point near k = (0, 0.25, 0.5) (2 valleys), at the zone-boundary point k = (0, 0.5, 0) (one valley, 0.03 eV lower), at the zone-boundary point k = (0.5, 0, 0) (one valley, 0.09 eV lower), at the zone-boundary point k = (0, 0, 0.5) (one valley, 0.15 eV lower) and further off at other points. Here k is in the reciprocal axes of the conventional cell. Valleys with a barrier of under 15 meV between them count as one. Where two bands cross, the interpolation can make the crossing look like a valley.", "The sums count the calculated bands' states within 1.2 eV of the band edges, with BoltzTraP2's limit on the Fermi function's argument (fd._FD_XMAX) set to 60. For the second set, our script finds the mean squared velocity at each energy in bins of 0.005 meV, on up to eight randomly shifted k-meshes.", "BoltzTraP2 interpolated the bands from 399 k-points that symmetry leaves distinct, and misses further points near the edges by about 1 meV. The crystal's lattice planes lie up to 8.8 Å apart, so each k-point near a band edge was put on a line of 12 across the zone, at right angles to those planes. As a check, the sums were repeated with lines of half as many, and with a Fourier series that is smoother from one line to the next, each time with other random shifts. That changes the given tables of Seebeck coefficients and conductivities by 1% or less, with a coefficient's size taken as at least 86 μV/K and at most 500.", "The highest power factor is sought among the dopings of 10¹⁷ to 10²¹ per cm³ that give the coefficient the carriers' own sign, and leave the Fermi level within 0.5 eV of the gap. At 300, 600 and 900 K it is still rising at one of those limits.", "The remaining notes are on the crystal's structure and ground state.", "Learned potentials relaxed some other structures of this formula and put them higher, and DFT didn't calculate them, so one may still be lower."]}, "run_times": {"this_property": ["r²SCAN+SOC single point with band energies, 3 runs (26 atoms, 36 k-points): from 24 s (bands at 40 k-points) to 50 s (bands at 78 k-points) on 16 vCPUs (AMD EPYC), summing to 1.7 min.", "r²SCAN+SOC single point with band energies, 2 runs (26 atoms, 36 k-points): 1.9 min (bands at 140 k-points) and 2.4 min (bands at 139 k-points) on 16 vCPUs (Intel Xeon).", "BoltzTraP2, band interpolation and Boltzmann transport, 3 runs (26 atoms, 12 bands): from 17 s (261 irreducible k-points) to 22 s (399 irreducible k-points) on 4 vCPUs (AMD EPYC), summing to 58 s.", "BoltzTraP2, band interpolation and search for valleys (26 atoms, 12 bands, 126 irreducible k-points): 4 s on 4 vCPUs (AMD EPYC).", "Together these used 1.7 vCPU-hours."]}}